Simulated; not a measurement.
{"formula": "TaMnRuGe", "space_group": "F-43m", "property": "spin–orbit splittings at the band edges", "method": {"name": "r²SCAN with spin–orbit coupling", "program": "dft", "known_error": "In our tests on 11 semiconductors with no atom heavier than tellurium, r²SCAN's split-off energies were typically 5% under the measured ones (in Carrier and Wei, arXiv:cond-mat/0403409), while its gaps are usually too narrow, and its spin splittings have had only one test against measurement (Sakano et al., arXiv:1205.3005)."}, "notes": ["The bands, and so the gap, were made self-consistent with spin–orbit coupling, with no atom moved.", "The remaining notes are on the crystal's structure and ground state.", "In an intermetallic compound, boride, carbide or silicide of a transition metal, the gap in r²SCAN can be too wide as well as too narrow."], "structure": {"cell": {"a": 6.038}, "sites": [["Ta", "4a", 0, 0, 0], ["Mn", "4c", 0.25, 0.25, 0.25], ["Ru", "4d", 0.75, 0.75, 0.75], ["Ge", "4b", 0.5, 0.5, 0.5]], "relaxed_in": "r²SCAN", "starting_structure": "a calculated one from the Open Quantum Materials Database"}, "values": {"r²SCAN_gap_without_the_coupling_eV": 0.05, "r²SCAN_gap_with_the_coupling_eV": 0.0}, "ground_state": {"method": "r²SCAN", "program": "dft", "energy_above_hull_meV_per_atom": 96, "magnetic_order": "none"}, "notes_on_the_results": {"notes": ["With the coupling any gap is under 0.05 eV in this functional, so there are no band edges to tell of.", "HSE06 with the coupling keeps a gap, of 0.56 eV."]}, "run_times": {"this_property": ["r²SCAN+SOC single point with band energies (4 atoms, 8×8×8 k-mesh, with a search for the band edges over many further k-points): 14 s on 4 vCPUs (AMD EPYC)."]}}